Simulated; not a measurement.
{"formula": "Y5Cu4Zn", "space_group": "P4/mmm", "property": "Bader charges", "method": {"name": "r²SCAN, with Bader's analysis of the density", "program": "our DFT code", "known_error": "In our tests on over 100 crystals, our DFT code's and VASP's mean charges of an element differed by 0.01 e in the median, and by about 0.3 e at most, in perchlorates, where our DFT code's match a calculation with all the electrons."}, "notes": ["A Bader charge is not an oxidation state: in a salt it's usually smaller, and in an alloy it also counts how the atoms share the space.", "Our own script averages the atoms' charges, and gives any maximum of the density on a bond between two like atoms of a non-metal or metalloid to those atoms.", "Electrons between the atoms, as in an electride, count as an atom's unless the density has a maximum there."], "values": {"mean_charges_e": {"Y": 1.5, "Cu": -1.52, "Zn": -1.41}, "mean_basin_volumes_Å3": {"Y": 16.9, "Cu": 25.1, "Zn": 26.5}}, "structure": {"cell": {"a": 3.479, "c": 17.455}, "sites": [["Y", "1a", 0, 0, 0], ["Y", "2g", 0, 0, 0.198], ["Y", "2g", 0, 0, 0.3951], ["Cu", "2h", 0.5, 0.5, 0.0983], ["Cu", "2h", 0.5, 0.5, 0.2979], ["Zn", "1d", 0.5, 0.5, 0.5]], "relaxed_in": "r²SCAN", "starting_structure": "a calculated one from the Alexandria database"}, "ground_state": {"method": "r²SCAN", "program": "our DFT code", "energy_above_hull_meV_per_atom": 18, "magnetic_order": "none"}, "run_times": {"this_property": ["Our DFT code, r²SCAN single point with Bader charges (10 atoms, 392 k-points): 37 s on 4 vCPUs (AMD EPYC)."]}}